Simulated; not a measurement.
{"formula": "Gd2Fe17", "space_group": "R-3m", "property": "Bader charges", "method": {"name": "r²SCAN, with Bader's analysis of the density", "program": "our DFT code", "known_error": "In our tests on over 100 crystals, our DFT code's and VASP's mean charges of an element differed by 0.01 e in the median, and by about 0.3 e at most, in perchlorates, where our DFT code's match a calculation with all the electrons."}, "notes": ["Sites are numbered by element in the order of the structure's list, and are given only where an element's atoms differ by 0.05 e or more.", "A Bader charge is not an oxidation state: in a salt it's usually smaller, and in an alloy it also counts how the atoms share the space.", "Our own script averages the atoms' charges, and gives any maximum of the density on a bond between two like atoms of a non-metal or metalloid to those atoms.", "Electrons between the atoms, as in an electride, count as an atom's unless the density has a maximum there.", "The remaining notes are on the crystal's structure and ground state.", "r²SCAN puts the magnetic metals Cr, Fe and Co too low in energy beside many of their compounds, so one that has been made can seem unstable, most of all where that element is among its competing phases.", "r²SCAN can give a metal moments that are too large, or that the real one lacks, and can choose the wrong order."], "values": {"mean_charges_e": {"Gd": 1.46, "Fe": -0.17}, "charges_of_unlike_sites_e": {"Fe1": 0.1, "Fe2": -0.26, "Fe3": -0.15, "Fe4": -0.24}, "mean_basin_volumes_Å3": {"Gd": 16.8, "Fe": 13.5}}, "structure": {"cell": {"a": 8.582, "c": 12.369}, "sites": [["Gd", "6c", 0, 0, 0.3402], ["Fe", "6c", 0, 0, 0.0966], ["Fe", "9d", 0.5, 0, 0.5], ["Fe", "18f", 0.2918, 0, 0], ["Fe", "18h", 0.166, 0.834, 0.1783]], "relaxed_in": "r²SCAN", "starting_structure": "a measured one from the Crystallography Open Database"}, "ground_state": {"method": "r²SCAN", "program": "our DFT code", "energy_above_hull_meV_per_atom": 5, "magnetic_order": "ferrimagnetic"}, "run_times": {"this_property": ["Our DFT code, r²SCAN single point with Bader charges (19 atoms, 400 k-points, spin-polarised): 84 s on 16 vCPUs (AMD EPYC)."]}}